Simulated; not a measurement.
{"material": "amorphous SiO₂/largely crystalline HfO₂ with an oxide layer of 50% Be and 50% C, at 3.6×10¹⁴ cations/cm²", "family": "thinner and thicker dipole layers between amorphous silica and largely crystalline hafnia", "design": {"dopant": "Be", "codopant": "C", "share": 50, "cations": 4}, "added_cations_1e14_per_cm2": {"Be": 1.81, "C": 1.81}, "method": "Learned potentials made this structure. NEP89 quenched the two films, and PET-MAD relaxed them, and then, with every mass set to 25 u, melted the middle of the stack at 5000 K, held it at 3200 K for 4.5 ps, cooled it to 1400 K in 9 ps and then to 100 K, and relaxed it. r²SCAN at 500 eV (PAW, Γ point, dipole correction) then relaxed it for up to 12 steps, towards 0.12 eV/Å. Atoms tagged 0 stayed where the potentials put them, and those tagged 2 moved as one body. The undoped stacks' and crystalline oxides' values were calculated beforehand in the DFT code, with the same PAW files. A threshold shift is the vacuum step of a blank, which is the same stack with a layer of HfO₂, less this stack's. In trials with C alone, at eight cations a cell, no chain of bonds joined the silica to the hafnia in 12 of 16 cells. The shift of such a cell is that of two separate faces with the oxide between them, and not of a bonded gate stack. About half of the carbon was free CO₂. The blank's layer has as many cations as this one. What HSE06 adds to the blank is taken from a blank with eight. No cell was tested for whether bonds still join the silica to the hafnia.", "check_against_measurements": "At this dose the method failed its check. With La, Al and Y, mean shifts from the blank were 0.165 V off, where predicting no shift gives 0.166, though the three came out in the measured order. From the stack with no layer, which wasn't the check's zero, they were 0.05 V off. The measured values were interpolated or scaled from other doses, and the other elements and quantities are unchecked at this one. No measured shift was compared for Be. No measured shift was compared for C.", "limits": "There is no silicon channel, gate metal or fixed charge, and the layer was put at the interface by hand. The potentials have no explicit long-range electrostatics. PET-MAD's energies favour large dipoles more than r²SCAN's do, so it probably exaggerates differences between layers. The slab's free faces can set its gap. The melt's height is fixed by an assumed volume for each oxide, which the added thickness mostly repeats.", "note": "This is one small glass. Its step scatters from glass to glass by 0.6 to 1.2 V, depending on the layer, so only the mean of many is a prediction. A state's shares are as the DFT code divides it among the atoms, and another division would give other shares.", "zero_of_the_shifts": "The blank only adds HfO₂ to HfO₂, which should shift nothing, yet its vacuum step lies 0.21 ± 0.05 V from that of the stack with no layer, for an unknown cause. So the zero of these shifts is unsure by about that much, and those from the blank were mostly more negative than the measured ones. This layer's mean shift is negative from the blank and positive from the stack with no layer, so the calculation doesn't show which way it moves a threshold.", "threshold_shift_of_all_cells_V": {"mean": -0.078, "standard_error": 0.097, "cells": 120, "mean_from_the_stack_with_no_layer": 0.145}, "r2SCAN": {"vacuum_step_hafnia_less_silica_eV": -1.549, "slab_gap_eV": 4.551, "highest_filled_state_shares": {"O": 0.95, "Si": 0.0, "Hf": 0.04, "Be": 0.0, "C": 0.0}, "lowest_empty_state_shares": {"O": 0.39, "Si": 0.0, "Hf": 0.6, "Be": 0.0, "C": 0.0}, "threshold_shift_V": -0.05, "largest_force_left_eV_per_angstrom": 0.114, "dopants": {"Be": {"effective_coordination_number": 2.94, "oxygen_bond_angstrom": 1.565, "share_of_its_oxygens_on_Si": 0.33, "share_of_its_oxygens_on_Hf": 0.83}, "C": {"effective_coordination_number": 2.0, "oxygen_bond_angstrom": 1.16, "share_of_its_oxygens_on_Si": 0.0, "share_of_its_oxygens_on_Hf": 0.25}}, "Si_O_Si_bridges": 44, "oxygens_on_one_Si": 8, "O_O_bonds": 0}, "structure_from_the_learned_potentials": {"cell_angstrom": [10.5, 10.5, 28.0], "elements": "O O Si O O Si O Si Si O O O Si O O O O O O O O O O Si O O O O O Si Si O Si Si O O O O Si O O O O Si Si O Si Si Si O O Si Si O Si O O O Si O O O Si O Si O O Si O O O Si O O Hf O O O Hf O Hf O O O O O O Hf O O Hf O O O O O Hf O Hf O Hf O Hf O Hf Hf O Hf Hf Hf O Hf O O Hf O O Hf O Hf O Hf O O O O O O O O Hf Hf O Hf O O O O Hf O Hf O O O Be O Be O O C O O O C", "tags": "1011100100000111101111000110011001011110001000101000001011010010000110101212212112111221121111211222112222122221212121221122122111121112222112121111111111", "positions_angstrom": [[7.337, 8.168, 11.976], [4.267, 9.809, 8.885], [2.932, 0.305, 11.664], [0.492, 2.845, 13.781], [1.994, 0.871, 12.85], [1.011, 0.326, 6.838], [6.202, 9.382, 6.964], [8.494, 0.669, 11.863], [4.406, 6.244, 7.306], [1.91, 1.123, 5.736], [3.037, 5.492, 7.697], [6.726, 3.792, 5.277], [10.164, 8.204, 6.725], [0.893, 6.166, 10.221], [10.068, 0.975, 12.072], [3.077, 3.189, 14.033], [9.706, 4.051, 10.698], [7.624, 4.59, 7.695], [4.352, 0.02, 12.38], [7.864, 10.452, 13.171], [0.558, 5.512, 16.859], [3.053, 1.214, 10.285], [8.337, 10.475, 7.955], [10.288, 6.881, 9.266], [7.386, 8.302, 9.003], [1.661, 3.864, 9.374], [8.402, 10.081, 10.654], [5.408, 3.419, 7.558], [9.9, 5.67, 8.26], [4.559, 10.028, 13.93], [7.36, 8.916, 13.468], [10.489, 1.35, 7.543], [3.357, 1.663, 6.263], [0.811, 4.564, 10.57], [8.288, 2.269, 6.623], [1.578, 4.305, 11.976], [2.361, 9.52, 10.761], [0.266, 4.34, 19.061], [8.05, 8.482, 10.519], [9.252, 4.658, 5.773], [2.946, 2.609, 7.544], [0.332, 9.541, 6.112], [5.835, 9.047, 14.018], [2.288, 4.052, 7.872], [7.985, 3.82, 6.304], [8.599, 2.178, 9.259], [8.302, 3.213, 10.436], [4.647, 9.438, 7.344], [2.823, 10.331, 9.387], [0.233, 6.815, 6.09], [1.908, 10.267, 8.062], [6.268, 4.406, 8.548], [8.918, 1.454, 7.861], [4.84, 5.424, 5.94], [1.733, 3.912, 13.556], [10.433, 8.205, 8.339], [3.21, 9.207, 14.348], [6.893, 4.003, 10.02], [7.622, 9.087, 7.618], [9.238, 7.388, 10.415], [4.16, 0.255, 6.49], [5.475, 5.844, 8.515], [0.485, 1.287, 13.344], [4.175, 7.852, 7.096], [10.364, 5.351, 6.728], [8.543, 8.26, 6.565], [1.026, 4.237, 6.871], [1.402, 6.281, 15.673], [5.374, 9.496, 17.1], [4.233, 2.712, 5.346], [7.878, 2.176, 11.642], [5.255, 3.833, 5.962], [8.512, 6.099, 16.905], [6.659, 0.789, 22.663], [6.731, 2.578, 18.569], [6.662, 4.288, 22.673], [1.408, 0.787, 22.664], [7.973, 4.353, 18.769], [2.703, 9.529, 22.295], [1.491, 5.314, 14.39], [6.984, 6.185, 18.475], [9.429, 2.537, 20.904], [5.512, 0.786, 18.984], [4.338, 5.54, 11.259], [8.036, 0.844, 18.94], [9.1, 7.789, 22.716], [6.707, 6.035, 20.711], [9.376, 0.894, 17.472], [5.47, 4.274, 19.077], [6.704, 9.538, 20.706], [1.682, 6.008, 18.588], [0.183, 2.544, 17.169], [2.507, 1.134, 15.868], [5.603, 7.849, 19.096], [6.708, 2.545, 20.709], [0.625, 7.714, 15.435], [9.392, 4.254, 17.364], [1.456, 6.033, 20.711], [2.706, 2.532, 22.297], [6.66, 7.79, 22.665], [6.869, 9.626, 18.541], [8.138, 2.54, 17.038], [7.955, 9.535, 22.29], [4.176, 9.531, 20.904], [0.042, 0.786, 21.19], [7.956, 2.535, 22.294], [0.182, 9.662, 17.049], [7.956, 6.036, 22.296], [2.704, 6.03, 22.299], [0.041, 7.786, 21.19], [3.849, 7.783, 22.722], [4.199, 0.701, 17.133], [3.854, 4.281, 22.723], [0.129, 0.316, 14.578], [5.29, 7.783, 21.194], [0.405, 7.69, 18.961], [4.178, 6.033, 20.911], [1.63, 9.775, 15.414], [1.407, 7.782, 22.666], [0.044, 4.286, 21.194], [2.834, 4.136, 18.353], [1.535, 9.401, 18.64], [9.1, 0.783, 22.715], [9.427, 9.537, 20.898], [2.926, 7.628, 18.925], [3.848, 0.778, 22.717], [1.458, 2.542, 20.71], [4.674, 0.874, 14.879], [8.134, 9.908, 16.812], [2.838, 9.334, 17.055], [4.31, 7.735, 17.446], [5.295, 4.285, 21.198], [2.741, 6.533, 16.584], [1.564, 2.52, 18.618], [4.968, 2.612, 17.301], [4.18, 2.535, 20.91], [1.454, 9.534, 20.708], [9.104, 4.284, 22.717], [5.29, 0.783, 21.192], [8.054, 7.966, 18.37], [9.076, 8.097, 16.46], [1.411, 4.285, 22.672], [0.266, 0.735, 19.072], [9.428, 6.036, 20.907], [4.35, 3.828, 18.106], [2.772, 0.909, 18.578], [3.376, 1.881, 14.75], [8.037, 4.986, 13.092], [5.588, 6.257, 17.097], [4.742, 5.611, 12.342], [5.139, 5.687, 13.43], [9.005, 4.219, 15.046], [8.246, 8.192, 14.636], [8.511, 4.609, 14.066]]}, "structure_after_r2SCAN": {"cell_angstrom": [10.5, 10.5, 28.0], "elements": "O O Si O O Si O Si Si O O O Si O O O O O O O O O O Si O O O O O Si Si O Si Si O O O O Si O O O O Si Si O Si Si Si O O Si Si O Si O O O Si O O O Si O Si O O Si O O O Si O O Hf O O O Hf O Hf O O O O O O Hf O O Hf O O O O O Hf O Hf O Hf O Hf O Hf Hf O Hf Hf Hf O Hf O O Hf O O Hf O Hf O Hf O O O O O O O O Hf Hf O Hf O O O O Hf O Hf O O O Be O Be O O C O O O C", "tags": "1011100100000111101111000110011001011110001000101000001011010010000110101212212112111221121111211222112222122221212121221122122111121112222112121111111111", "positions_angstrom": [[7.262, 8.171, 11.899], [4.267, 9.809, 8.885], [2.865, 0.282, 11.631], [0.449, 2.862, 13.693], [1.906, 0.788, 12.838], [1.011, 0.326, 6.838], [6.202, 9.382, 6.964], [8.459, 0.678, 11.8], [4.406, 6.244, 7.306], [1.91, 1.123, 5.736], [3.037, 5.492, 7.697], [6.726, 3.792, 5.277], [10.164, 8.204, 6.725], [0.893, 6.157, 10.207], [10.033, 1.03, 11.943], [3.042, 3.192, 13.916], [9.667, 4.07, 10.682], [7.624, 4.59, 7.695], [4.304, 0.02, 12.299], [7.847, 10.445, 13.107], [0.325, 5.533, 16.562], [2.991, 1.206, 10.27], [8.337, 10.475, 7.955], [10.288, 6.881, 9.266], [7.386, 8.302, 9.003], [1.62, 3.837, 9.335], [8.4, 10.074, 10.613], [5.408, 3.419, 7.558], [9.9, 5.67, 8.26], [4.499, 10.003, 13.838], [7.313, 8.913, 13.378], [10.489, 1.35, 7.543], [3.357, 1.663, 6.263], [0.773, 4.549, 10.512], [8.288, 2.269, 6.623], [1.592, 4.226, 11.856], [2.325, 9.494, 10.727], [0.024, 4.327, 18.757], [8.047, 8.481, 10.495], [9.252, 4.658, 5.773], [2.946, 2.609, 7.544], [0.332, 9.541, 6.112], [5.799, 9.067, 13.932], [2.288, 4.052, 7.872], [7.985, 3.82, 6.304], [8.599, 2.178, 9.259], [8.274, 3.217, 10.424], [4.647, 9.438, 7.344], [2.816, 10.319, 9.377], [0.233, 6.815, 6.09], [1.908, 10.267, 8.062], [6.268, 4.406, 8.548], [8.918, 1.454, 7.861], [4.84, 5.424, 5.94], [1.7, 3.899, 13.431], [10.433, 8.205, 8.339], [3.165, 9.153, 14.226], [6.872, 4.0, 10.011], [7.622, 9.087, 7.618], [9.245, 7.395, 10.417], [4.16, 0.255, 6.49], [5.475, 5.844, 8.515], [0.392, 1.316, 13.257], [4.175, 7.852, 7.096], [10.364, 5.351, 6.728], [8.543, 8.26, 6.565], [1.026, 4.237, 6.871], [1.238, 6.291, 15.425], [5.187, 9.467, 16.829], [4.233, 2.712, 5.346], [7.824, 2.182, 11.622], [5.255, 3.833, 5.962], [8.281, 6.062, 16.674], [6.397, 0.777, 22.361], [6.51, 2.576, 18.26], [6.4, 4.276, 22.371], [1.146, 0.775, 22.362], [7.741, 4.307, 18.497], [2.442, 9.517, 21.993], [1.417, 5.337, 14.157], [6.732, 6.139, 18.198], [9.167, 2.524, 20.602], [5.277, 0.756, 18.704], [4.293, 5.896, 11.41], [7.791, 0.852, 18.6], [8.839, 7.776, 22.414], [6.445, 6.023, 20.41], [9.162, 0.888, 17.14], [5.234, 4.296, 18.769], [6.442, 9.526, 20.404], [1.457, 5.998, 18.307], [-0.03, 2.544, 16.857], [2.333, 1.134, 15.656], [5.364, 7.822, 18.808], [6.446, 2.533, 20.408], [0.518, 7.734, 15.166], [9.162, 4.239, 17.084], [1.194, 6.021, 20.41], [2.444, 2.52, 21.995], [6.398, 7.778, 22.363], [6.67, 9.598, 18.259], [7.914, 2.542, 16.722], [7.694, 9.523, 21.988], [3.914, 9.519, 20.602], [-0.22, 0.774, 20.888], [7.694, 2.522, 21.992], [0.024, 9.658, 16.776], [7.694, 6.023, 21.995], [2.443, 6.018, 21.997], [-0.221, 7.773, 20.889], [3.587, 7.77, 22.42], [4.003, 0.666, 16.939], [3.592, 4.269, 22.422], [-0.067, 0.355, 14.458], [5.028, 7.771, 20.892], [0.143, 7.674, 18.613], [3.916, 6.021, 20.609], [1.487, 9.764, 15.158], [1.146, 7.77, 22.365], [-0.217, 4.274, 20.892], [2.6, 4.122, 18.071], [1.327, 9.393, 18.362], [8.839, 0.771, 22.413], [9.166, 9.525, 20.596], [2.687, 7.623, 18.665], [3.587, 0.765, 22.415], [1.196, 2.53, 20.408], [4.559, 0.86, 14.765], [7.97, 9.827, 16.567], [2.65, 9.331, 16.811], [4.103, 7.724, 17.172], [5.033, 4.273, 20.896], [2.548, 6.508, 16.367], [1.329, 2.504, 18.316], [4.731, 2.6, 17.041], [3.919, 2.523, 20.608], [1.192, 9.521, 20.406], [8.842, 4.272, 22.415], [5.028, 0.771, 20.89], [7.833, 7.923, 18.16], [8.964, 8.044, 16.325], [1.15, 4.273, 22.37], [-0.001, 0.742, 18.768], [9.167, 6.023, 20.606], [4.11, 3.819, 17.818], [2.518, 0.877, 18.339], [3.275, 1.872, 14.614], [7.748, 5.09, 12.806], [5.371, 6.255, 16.794], [4.622, 6.006, 12.517], [4.945, 6.116, 13.628], [8.798, 4.252, 14.695], [8.199, 8.121, 14.48], [8.26, 4.684, 13.754]]}, "run_times": ["melt and quench of 2 cells with the learned potential PET-MAD, 64 runs (154 atoms): 2,190 to 4,213 s each on 4 vCPUs (AMD EPYC, Intel Xeon).", "r²SCAN relaxation, 121 runs (154 atoms): 111 to 4,008 s each on 16 vCPUs (AMD EPYC, Intel Xeon).", "HSE06 single point, 4 runs (154 atoms): 328 to 388 s each on 16 vCPUs (AMD EPYC)."]}